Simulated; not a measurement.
{"material": "A free film of wurtzite (P6₃mc) AlN with (10-10) faces, 6 layers of cations thick, in a 3×2 cell, at its crystal's own lattice, bare, doped with 1 × (1 Y for Al) in the cell", "series": ["A free film of wurtzite (P6₃mc) AlN with (10-10) faces, 6 layers of cations thick, in a 3×2 cell, at its crystal's own lattice, bare, doped with 1 × (a dopant's neutral group) in the cell. What changes is the dopant."], "method": "Plane-wave PAW DFT in VASP 6.6.1, with static nuclei and a 600 eV cutoff, on a neutral periodic film of Al71YN72 with 14 Å of vacuum and a dipole correction. It was cut from the crystal's r²SCAN+rVV10 structure (indexed on a cell of 3.102, 3.102 and 4.970 Å at 90.0°, 90.0° and 120.0°), with a face of 9.305 × 9.939 Å at 90.0°. Energies are on a 2×1 k-mesh that is shifted off Γ. Levels are on a 2×2 one with Γ, which can miss a band's edge, and so are HSE06's energies, as differences from r²SCAN+rVV10's. One-shot HSE06 is HSE06's energy and levels on r²SCAN+rVV10's orbitals, without self-consistency. There is no vibrational energy, substrate or electrode. The cell has 72 cation sites, 12 in each layer, so the dopants aren't dilute. At each depth the learned potential PET-MAD, with an electrostatic term of ours, searched their sites and surroundings, from the undoped film's r²SCAN+rVV10 structure. The dopants stay in the named layers of cations, or for an anion beside them, and anything that only balances their charge may lie about a layer further. The middle is only 2 layers under a face's, so it isn't the bulk. It is both central layers, which dopants may share, so the sign of the vacuum's step there can depend on which the search took. r²SCAN+rVV10 relaxed the lowest few, with every atom free and steps from PET-MAD, and the other functionals' values are single points on the lowest that keeps the phase, or failing that the lowest. For the solution energy the undoped film takes up 1 cation of rock-salt YN and gives off 1 cation of wurtzite AlN. By our own mark, a doped film keeps its phase if the bonds of the half of its cations that lie furthest from the dopants are, as vectors, within 0.16 Å of the undoped film's on average.", "known_errors": ["r²SCAN+rVV10's segregation energies, against 4 estimated from annealed surfaces (Y in ZrO2 and Al2O3, Ca in MgO and Mg in Al2O3): 143% off on average (our mark is 50%), and 3 are too large in size; 4 of 4 have the right sign. This missed our marks. Their trends across dopants, and the solution energies, are unchecked.", "The crystals' ionisation energies in HSE06, one-shot or self-consistent, against 9 from photoemission on oxides and GaN: 7% off on average (our mark is 10%), and 3 are too large in size; the changes between them are 71% off (mark 50%), and 24 of 27 go the right way. This missed our marks.", "A search with twice the effort, from another seed, found a lower form, by over 0.05 eV a cell, in 3 of 35 of the dopants' depths that keep their phase. The largest gain was 1.05 eV a cell, or 70% of their mean solution energy.", "In PBEsol, Quantum ESPRESSO's energies for each area differ from VASP's by 1.1% on average, in 82 of our bare films.", "On average over the 39 of our bare AlN films that had both, one-shot HSE06 differs from self-consistent HSE06 by 0.2% in the energy for each area, +0.12 eV (+1.9%) in the ionisation energy and +0.01 eV (+0.3%) in the gap.", "A dopant's own empty level may be further off. One-shot gaps are wider than self-consistent ones by 10% in TiO2, 32% in CeO2, and within 5% of them in our other compounds that had both.", "A doped film often has several nearly tied forms, and which is lowest can change the vacuum's step by 1 eV, or as much as its whole size."], "thickness_at_the_crystal's_density_nm": 1.61, "segregation_energy_eV_per_Y": {"about": "The film's energy with the dopants there, over that with them in its middle.", "in the top layer": {"r²SCAN+rVV10": -2.35, "r²SCAN": -2.362, "PBEsol": -2.137, "LDA": -2.059, "one-shot HSE06": -2.271, "methods_agree_on_the_sign": "yes"}, "in the second layer": {"r²SCAN+rVV10": -0.382, "r²SCAN": -0.385, "PBEsol": -0.329, "LDA": -0.31, "one-shot HSE06": -0.344, "methods_agree_on_the_sign": "yes"}}, "about_the_edges": "Against the vacuum beside each face. The film's own edges are its last filled and first empty levels, wherever in the film they lie.", "the_undoped_film's_own_edges_eV": {"r²SCAN+rVV10": {"top": {"ionisation_energy": 5.85, "electron_affinity": 2.64}, "bottom": {"ionisation_energy": 5.85, "electron_affinity": 2.64}, "gap": 3.21}, "one-shot HSE06": {"top": {"ionisation_energy": 6.46, "electron_affinity": 2.48}, "bottom": {"ionisation_energy": 6.46, "electron_affinity": 2.48}, "gap": 3.97}}, "about_the_sites": "Coordinations are Hoppe's effective ones, with their weighted bond lengths, and charges are Bader's.", "with_the_dopants": {"in the top layer": {"search": "PET-MAD relaxed 178 starts, of which 0 left the phase, and r²SCAN+rVV10 relaxed 1. Of PET-MAD's starts, 4 came from the forms that like dopants or hosts take.", "r²SCAN+rVV10_change_in_the_bonds_far_from_them_A": 0.0, "that_change_in_each_layer_from_the_top_A": [0.1, 0.02, 0.0, 0.0, 0.0, 0.0], "solution_energy_eV_per_Y": {"r²SCAN+rVV10": -0.179, "r²SCAN": -0.206, "PBEsol": -0.155, "LDA": -0.136, "one-shot HSE06": -0.185, "methods_agree_on_the_sign": "yes"}, "change_from_the_undoped_film_in_the_top's_vacuum_over_the_bottom's_eV": {"r²SCAN+rVV10": -0.88, "r²SCAN": -0.88, "PBEsol": -0.83, "LDA": -0.82}, "the_film's_own_edges_eV": {"r²SCAN+rVV10": {"top": {"ionisation_energy": 4.89, "electron_affinity": 2.02}, "bottom": {"ionisation_energy": 5.76, "electron_affinity": 2.89}, "gap": 2.87}, "one-shot HSE06": {"top": {"ionisation_energy": 5.44, "electron_affinity": 1.89}, "bottom": {"ionisation_energy": 6.31, "electron_affinity": 2.77}, "gap": 3.55}}, "r²SCAN+rVV10_sites": [{"what": "Y", "depth_under_the_top_layer_A": -0.99, "coordination": 3.0, "bond_A": 2.163, "bader_charge_e": 1.99}]}, "in the second layer": {"search": "PET-MAD relaxed 177 starts, of which 0 left the phase, and r²SCAN+rVV10 relaxed 1. Of PET-MAD's starts, 3 came from the forms that like dopants or hosts take.", "r²SCAN+rVV10_change_in_the_bonds_far_from_them_A": 0.0, "that_change_in_each_layer_from_the_top_A": [0.11, 0.09, 0.02, 0.01, 0.0, 0.0], "solution_energy_eV_per_Y": {"r²SCAN+rVV10": 1.789, "r²SCAN": 1.771, "PBEsol": 1.653, "LDA": 1.613, "one-shot HSE06": 1.743, "methods_agree_on_the_sign": "yes"}, "change_from_the_undoped_film_in_the_top's_vacuum_over_the_bottom's_eV": {"r²SCAN+rVV10": -0.25, "r²SCAN": -0.25, "PBEsol": -0.23, "LDA": -0.23}, "the_film's_own_edges_eV": {"r²SCAN+rVV10": {"top": {"ionisation_energy": 5.6, "electron_affinity": 2.61}, "bottom": {"ionisation_energy": 5.85, "electron_affinity": 2.87}, "gap": 2.98}, "one-shot HSE06": {"top": {"ionisation_energy": 6.21, "electron_affinity": 2.46}, "bottom": {"ionisation_energy": 6.46, "electron_affinity": 2.71}, "gap": 3.75}}, "r²SCAN+rVV10_sites": [{"what": "Y", "depth_under_the_top_layer_A": 2.05, "coordination": 4.0, "bond_A": 2.2, "bader_charge_e": 1.96}]}, "in the middle": {"search": "PET-MAD relaxed 176 starts, of which 0 left the phase, and r²SCAN+rVV10 relaxed 2. Of PET-MAD's starts, 2 came from the forms that like dopants or hosts take. The others ended +0.03 eV from this one.", "r²SCAN+rVV10_change_in_the_bonds_far_from_them_A": 0.01, "that_change_in_each_layer_from_the_top_A": [0.03, 0.05, 0.09, 0.03, 0.01, 0.0], "solution_energy_eV_per_Y": {"r²SCAN+rVV10": 2.171, "r²SCAN": 2.156, "PBEsol": 1.982, "LDA": 1.923, "one-shot HSE06": 2.087, "methods_agree_on_the_sign": "yes"}, "change_from_the_undoped_film_in_the_top's_vacuum_over_the_bottom's_eV": {"r²SCAN+rVV10": -0.08, "r²SCAN": -0.08, "PBEsol": -0.07, "LDA": -0.07}, "the_film's_own_edges_eV": {"r²SCAN+rVV10": {"top": {"ionisation_energy": 5.77, "electron_affinity": 2.6}, "bottom": {"ionisation_energy": 5.85, "electron_affinity": 2.68}, "gap": 3.17}, "one-shot HSE06": {"top": {"ionisation_energy": 6.38, "electron_affinity": 2.45}, "bottom": {"ionisation_energy": 6.46, "electron_affinity": 2.53}, "gap": 3.93}}, "r²SCAN+rVV10_sites": [{"what": "Y", "depth_under_the_top_layer_A": 4.84, "coordination": 4.0, "bond_A": 2.171, "bader_charge_e": 1.96}]}}, "r²SCAN+rVV10_structure_with_the_dopants_in_the_top_layer": {"cell_A": [[9.305, 0.0, 0.0], [0.0, 9.939, 0.0], [0.0, 0.0, 28.8]], "fractional_positions": {"Y": "0.3335 0.7356 0.7567", "N": "0.3335 0.9414 0.7406; 0.3335 0.4453 0.7383; 0.9996 0.4360 0.7381; 0.6663 0.9389 0.7380; 0.0006 0.9389 0.7380; 0.6674 0.4359 0.7380; 0.1680 0.1887 0.7083; 0.4990 0.1886 0.7083; 0.8335 0.1865 0.7078; 0.1595 0.6850 0.7077; 0.5075 0.6850 0.7077; 0.8335 0.6860 0.7070; 0.1674 0.9398 0.6465; 0.4995 0.9398 0.6465; 0.8335 0.9385 0.6461; 0.8335 0.4394 0.6458; 0.1669 0.4380 0.6455; 0.5000 0.4380 0.6455; 0.3335 0.6884 0.6149; 0.6669 0.1881 0.6147; 0.0001 0.1881 0.6147; 0.3335 0.1882 0.6145; 0.0017 0.6892 0.6144; 0.6653 0.6892 0.6144; 0.3334 0.9387 0.5528; 0.0003 0.9390 0.5528; 0.6666 0.9390 0.5528; 0.6667 0.4387 0.5526; 0.0001 0.4387 0.5526; 0.3334 0.4388 0.5525; 0.8335 0.6890 0.5215; 0.8334 0.1887 0.5215; 0.1668 0.1887 0.5214; 0.5001 0.1887 0.5214; 0.1671 0.6888 0.5214; 0.4998 0.6888 0.5214; 0.8334 0.9389 0.4595; 0.1667 0.9388 0.4594; 0.5000 0.9389 0.4594; 0.8334 0.4388 0.4594; 0.1667 0.4388 0.4593; 0.5000 0.4388 0.4593; 0.0001 0.6890 0.4282; 0.0000 0.1889 0.4282; 0.6667 0.6890 0.4282; 0.6667 0.1889 0.4282; 0.3334 0.1889 0.4282; 0.3334 0.6889 0.4281; 0.0000 0.9388 0.3662; 0.6667 0.9388 0.3662; 0.3333 0.9388 0.3661; 0.0000 0.4388 0.3661; 0.6667 0.4388 0.3661; 0.3333 0.4388 0.3661; 0.5000 0.1893 0.3350; 0.8334 0.1893 0.3350; 0.1667 0.1893 0.3350; 0.8334 0.6893 0.3350; 0.5001 0.6893 0.3350; 0.1666 0.6893 0.3350; 0.5000 0.9366 0.2727; 0.8334 0.9366 0.2727; 0.1667 0.9366 0.2726; 0.5000 0.4366 0.2726; 0.8334 0.4366 0.2726; 0.1667 0.4366 0.2726; 0.3334 0.1873 0.2433; 0.6667 0.1872 0.2433; 0.3334 0.6873 0.2433; 0.0000 0.1872 0.2433; 0.6667 0.6873 0.2433; 0.0000 0.6873 0.2433", "Al": "0.3335 0.2663 0.7305; 0.0001 0.2604 0.7301; 0.6670 0.2603 0.7301; 0.6701 0.7638 0.7281; 0.9969 0.7637 0.7281; 0.1702 0.9956 0.7115; 0.4968 0.9955 0.7115; 0.8335 0.4955 0.7110; 0.8335 0.9969 0.7109; 0.1630 0.4961 0.7096; 0.5040 0.4961 0.7095; 0.1690 0.7496 0.6458; 0.4980 0.7496 0.6458; 0.5000 0.2484 0.6443; 0.1669 0.2485 0.6443; 0.8335 0.2498 0.6441; 0.8335 0.7485 0.6434; 0.0006 0.9965 0.6155; 0.6663 0.9965 0.6155; 0.3335 0.9968 0.6155; 0.3335 0.4975 0.6151; 0.6666 0.4979 0.6150; 0.0003 0.4980 0.6150; 0.3335 0.7480 0.5526; 0.0008 0.7483 0.5523; 0.6667 0.2481 0.5523; 0.0001 0.2480 0.5523; 0.6662 0.7483 0.5523; 0.3334 0.2482 0.5522; 0.8334 0.9978 0.5218; 0.1669 0.9978 0.5217; 0.4999 0.9978 0.5217; 0.8334 0.4981 0.5216; 0.1668 0.4980 0.5216; 0.5001 0.4980 0.5216; 0.8334 0.7479 0.4592; 0.8334 0.2479 0.4592; 0.1669 0.7479 0.4592; 0.1667 0.2479 0.4592; 0.4999 0.7480 0.4591; 0.5000 0.2479 0.4591; 0.0000 0.9983 0.4286; 0.6667 0.9983 0.4286; 0.3334 0.9983 0.4285; 0.0000 0.4984 0.4285; 0.6667 0.4984 0.4285; 0.3334 0.4983 0.4285; 0.0000 0.7473 0.3656; 0.0000 0.2473 0.3656; 0.6667 0.7473 0.3656; 0.6667 0.2473 0.3656; 0.3333 0.2473 0.3656; 0.3333 0.7473 0.3655; 0.5000 0.9997 0.3364; 0.8334 0.9997 0.3364; 0.1666 0.9997 0.3364; 0.5000 0.4997 0.3364; 0.8334 0.4997 0.3363; 0.1666 0.4997 0.3363; 0.5000 0.2458 0.2700; 0.8333 0.7458 0.2700; 0.8333 0.2458 0.2700; 0.1667 0.2458 0.2700; 0.5000 0.7458 0.2700; 0.1667 0.7458 0.2700; 0.3334 0.0113 0.2505; 0.6667 0.0113 0.2505; 0.3334 0.5113 0.2504; 0.6667 0.5113 0.2504; 0.0000 0.0112 0.2504; 0.0000 0.5112 0.2504"}}, "run_times": ["a crystal's r²SCAN+rVV10 relaxation in VASP, with steps from PET-MAD, 2 runs (2 to 4 atoms): 159 to 162 s each on 8 vCPUs (AMD EPYC, Intel Xeon).", "a search of the faces with the learned potential PET-MAD, 4 runs (24 to 144 atoms): 116 to 575 s each on 16 vCPUs (AMD EPYC, Intel Xeon).", "a film's r²SCAN+rVV10 relaxation in VASP, with steps from PET-MAD (24 atoms): 207 s on 16 vCPUs (AMD EPYC).", "a film's r²SCAN+rVV10 relaxation in VASP, with steps from PET-MAD, 5 runs (144 atoms): 991 to 1,446 s each on 32 vCPUs (AMD EPYC).", "a search of the dopants' sites with the learned potential PET-MAD, 6 runs (144 atoms): 175 to 339 s each on 32 vCPUs (AMD EPYC, Intel Xeon).", "a search of the dopants' sites with the learned potential PET-MAD, 3 runs (144 atoms): 46 to 51 s each on 8 vCPUs (Intel Xeon).", "a film's single points in VASP, in r²SCAN+rVV10, r²SCAN, PBEsol and the LDA, with Bader's charges by critic2, 4 runs (144 atoms): 2,009 to 3,263 s each on 32 vCPUs (AMD EPYC).", "a film's one-shot HSE06 single point in VASP, after one in r²SCAN+rVV10, 4 runs (144 atoms): 2,745 to 3,710 s each on 32 vCPUs (AMD EPYC, Intel Xeon).", "a crystal's single points in VASP, in r²SCAN+rVV10, r²SCAN, PBEsol and the LDA, with Bader's charges by critic2 (24 atoms): 272 s on 16 vCPUs (AMD EPYC).", "a crystal's one-shot HSE06 single point in VASP, after one in r²SCAN+rVV10 (24 atoms): 249 s on 16 vCPUs (Intel Xeon).", "a crystal's single points in VASP, in r²SCAN+rVV10, r²SCAN, PBEsol and the LDA, with Bader's charges by critic2, 2 runs (2 to 4 atoms): 103 to 229 s each on 8 vCPUs (AMD EPYC, Intel Xeon).", "a crystal's one-shot HSE06 single point in VASP, after one in r²SCAN+rVV10, 2 runs (2 to 4 atoms): 69 to 73 s each on 8 vCPUs (AMD EPYC, Intel Xeon)."]}